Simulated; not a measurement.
{"formula": "ScPtSi", "space_group": "Pnma", "property": "surface energy and work function", "of": {"face": "(1 0 0)", "terminations": ["PtSi, with PtSi at 0.71 Å beneath it as cut", "2 Sc, with PtSi at 1.29 Å beneath it as cut"]}, "method": {"name": "r²SCAN on a slab", "program": "dft", "known_error": "In our r²SCAN tests, work functions were 0.2 eV too low on average and up to 0.7 (37 faces of 16 crystals), and five elements' mean surface energies within 21% of measurement; compounds' are untested."}, "notes": ["The surface stress is rough: in our test on one face of a metal, it went from 0.8 to 1.9 N/m with the mesh and the thickness.", "The cut breaks 19.9 Sc–Pt (2.86 to 3.09 Å), 19.9 Sc–Si (2.86 to 3.11 Å), 6.6 Pt–Si (2.59 Å) and 6.6 Sc–Sc (3.38 Å) bonds per nm², for the two new faces together.", "The slab's two sides differ, so its energy and stress are their means, and any pair of numbers is in the order of the terminations.", "The slab is bare and stoichiometric. A learned potential (PET-OMat) chose its cut and starting positions, from which r²SCAN relaxed it, with its middle held. A reconstruction may have been missed, and no other thickness was tried.", "The values leave out spin–orbit coupling."], "values": {"mean_surface_energy_J_per_m2": 1.84, "work_function_eV": [5.0, 3.17], "mean_tensile_surface_stress_averaged_over_directions_N_per_m": 1.1, "outer_atoms_move_out_from_slab_middle_A": [{"Si": 0.01, "Pt": -0.17}, {"Sc": -0.22}]}, "structure": {"cell": {"a": 6.608, "b": 4.139, "c": 7.271}, "sites": [["Sc", "4c", 0.0023, 0.25, 0.2012], ["Pt", "4c", 0.2995, 0.25, 0.9159], ["Si", "4c", 0.1913, 0.25, 0.5923]], "relaxed_in": "r²SCAN", "starting_structure": "a calculated one from the Materials Project", "slab": {"atoms": 24, "thickness_A": 13.2, "surface_cell": {"a": 4.14, "b": 7.27, "gamma": 90.0}}}, "ground_state": {"method": "r²SCAN", "program": "dft", "energy_above_hull_meV_per_atom": 0, "magnetic_order": "none"}, "notes_on_the_results": {"notes": ["Another cut of this face gives 1.77 J/m²."]}, "run_times": {"this_property": ["The learned potential PET-OMat, first guess at the structure, which DFT may not use (12 atoms): 9 s on 4 vCPUs (Intel Xeon).", "The learned potential PET-OMat, screening and relaxations of candidate slabs, 3 runs (at most 112 atoms): from 42 s (1 face) to 3.4 min (14 faces) on 16 vCPUs (Intel Xeon), summing to 4.8 min.", "r²SCAN relaxation in a fixed cell, 5 runs (cell with vacuum): from 28 s (24 atoms, 45 k-points, 6 steps) to 65 s (48 atoms, 25 k-points, 5 steps) on 16 vCPUs (AMD EPYC), summing to 4.2 min.", "r²SCAN single point, 9 runs: from 12 s (12 atoms, 1,134 k-points) to 71 s (48 atoms, 56 k-points, cell with vacuum) on 16 vCPUs (AMD EPYC), summing to 5.8 min.", "Together these used 4.0 vCPU-hours.", "These runs were for 5 cuts of its faces together."]}}